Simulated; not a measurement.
{"property": "binding energies and charge levels of a defect pair", "host": "monoclinic ZrO₂", "formula": "ZrO2", "space_group": "P2_1/c", "defect": "Ga on a site of Zr next to Sc on a site of Zr", "symbol": "Ga_Zr–Sc_Zr", "method": "The defects' values and the gaps are calculated by DFT, and not measured. The main ones are the hybrid HSE06's, with PBE0's and r²SCAN's beside them where those were obtained. The program is the DFT code, a plane-wave PAW code, at 420 eV, with one mean-value k-point in each supercell. In every functional the cell is held at r²SCAN's lattice, and the host's sites and the distances between them are r²SCAN's. At each charge r²SCAN relaxed many starts in the small cell (sites, bonds made or broken, spins and random moves), and the best of those in the main cell. HSE06 then relaxed the best few at the charges that might be stable, with further starts where a carrier might settle on one atom. PBE0, whose gap is wider, relaxed HSE06's lowest states again. Charged cells have Kumagai and Oba's correction (Phys. Rev. B 89, 195205), by our own code, with the static permittivity. Band edges are the perfect crystal's in the same functional, a hybrid's from a coarse mesh plus r²SCAN's change to a fine one, and they aren't shifted to the measured gap. As a check of the size, r²SCAN's lowest structures were relaxed again in the large cell. There is no spin–orbit coupling, dispersion term or vibrational energy. Each run's spin is collinear and fixed. Open shells with no net spin were tried only on dangling bonds in a covalent crystal, or where some moments had turned over by themselves. Holes on separate anions were mostly tried only with parallel spins, so their net spin is undecided.", "known_error": "Against 60 measured levels of pairs, most of them in Si and none a deep one in an oxide, this method's HSE06 missed by 0.09 eV on average and by at most 0.42, so close levels or spins may be in the wrong order, and 14 of the 60 came out metastable or at or beyond a band's edge. Against 18 measured binding energies HSE06 missed by 0.21 eV on average and by at most 0.74, nearly always binding too strongly. Other functionals' values weren't checked against measurements. Levels in wide-gap oxides and nitrides are probably less sure, since they move with the share of exact exchange. The large cell moved about 95% of r²SCAN's levels and bindings by 0.09 eV or less, though it tends to move a layered host's further. Searching 61 defects again, with three times the random moves, found a lower state in HSE06 for 5 of them, by 0.2 to 0.5 eV, and at 7 of 183 stable charges.", "definitions": "The two parts are nearest neighbours of their kinds of site, and an interstitial lies beside its partner or on an atom beside it. A binding energy is the separate parts' energy less the pair's, so it's positive where they attract. At a fixed charge the parts share it in the cheapest way that their counted states allow, which may leave a hole (h⁺) or an electron (e⁻) to the crystal. At a given Fermi level each has its own stable charge, and electrons come and go at that level. A neutral defect is the lowest of its neutral state and its charged ones with their carriers given to the crystal, at the band's edge or self-trapped. Each charge has the lowest sites, shape and spin that were found for it, so a level may join states on unlike sites. Levels are thermodynamic. Stable charges, structures and unlabelled values are HSE06's. A level at or just beyond an edge is of a localised state, and may lie inside the real gap, above all where HSE06's is too narrow. Another functional's values are for the same charges, from its own valence band, and may lie outside its own gap. They're left out where no such state was obtained in it, or its lowest isn't counted. A state isn't counted if a carrier has over 30% of its weight spread on the far half of the atoms, so shallow, hydrogen-like levels are missing, and such a donor or acceptor shows as charged across the gap. Nor is one in which the host breaks down at an extreme charge, by joining its anions with more holes than the parts bring or by further atoms leaving their sites, though most that have a milder charge's shape do count, as do most pairs with v_O at +2. Such states weren't searched in full. A state's energy is its cell's less the perfect cell's, with its electrons exchanged at the valence band's top and no reservoir for its atoms. Its nearest atoms are in Å from its middle. An atom's moment is the spin in its share of the cell, which can be a neighbour's dangling bond's. A small v is a vacancy.", "notes_with_values_in_HSE06_unless_they_name_another_method": ["Some of these results are doubtful; see the notes after them."], "band_gap_eV": {"HSE06": 5.21, "PBE0": 5.97, "r2SCAN": 4.16}, "binding_energies": {"at_fixed_charge": [{"reaction": "Ga_Zr(0) + Sc_Zr(0) → Ga_Zr–Sc_Zr(0)", "doubt": "Undecided, since in HSE06 it would move by -0.8 eV with the rearranged states that aren't counted.", "binding_eV": {"HSE06": 1.6, "PBE0": 1.59, "r2SCAN": 1.11, "r2SCAN_in_the_large_cell": 1.13}}, {"reaction": "Ga_Zr(-1) + Sc_Zr(-1) → Ga_Zr–Sc_Zr(-2)", "binding_eV": {"HSE06": -0.09, "PBE0": -0.09, "r2SCAN": -0.1, "r2SCAN_in_the_large_cell": -0.12}}], "by_fermi_level_in_HSE06": [{"fermi_level": "the host's own trapped hole's", "reaction": "Ga_Zr(+2) + Sc_Zr(+1) + 3 e⁻ → Ga_Zr–Sc_Zr(0)", "doubt": "Undecided, since in HSE06 it would move by -1.3 eV with the rearranged states that aren't counted.", "binding_eV": {"HSE06": 1.04}}, {"fermi_level": "mid-gap", "reaction": "Ga_Zr(-1) + Sc_Zr(-1) → Ga_Zr–Sc_Zr(-2)", "binding_eV": {"HSE06": -0.09}}, {"fermi_level": "the conduction band's bottom", "reaction": "Ga_Zr(-1) + Sc_Zr(-1) → Ga_Zr–Sc_Zr(-2)", "binding_eV": {"HSE06": -0.09}}], "between_neutral_defects_in_HSE06": {"binding_eV": {"HSE06": 1.6}, "with_their_carriers_in_the_crystal": []}, "further_apart_in_r2SCAN": {"charge": -2, "about": "Some pairings beyond nearest neighbours, on the nearest pair's kinds of site, each relaxed once at its spin, with no search. A negative energy means that it's bound more strongly.", "pairings": [{"sites_apart_Å": 4.56, "energy_above_the_nearest_pair_eV": {"r2SCAN": 0.01}}]}}, "stable_charges_in_HSE06": [0, -2], "charge_transition_levels": [{"transition": "(0/-2)", "above_valence_band_eV": {"HSE06": 1.53, "PBE0": 1.91, "r2SCAN": 0.72, "r2SCAN_in_the_large_cell": 0.73}, "below_conduction_band_in_HSE06_eV": 3.68}], "levels_of_metastable_charges_between": [{"transition": "(0/-1)", "above_valence_band_eV": {"HSE06": 1.96, "r2SCAN": 1.01}, "below_conduction_band_in_HSE06_eV": 3.24}, {"transition": "(-1/-2)", "above_valence_band_eV": {"HSE06": 1.09, "r2SCAN": 0.43}, "below_conduction_band_in_HSE06_eV": 4.11}], "parts_alone": {"Ga_Zr": {"stable_charges_in_HSE06": [2, 1, 0, -1], "charge_transition_levels": [{"transition": "(+2/+1)", "above_valence_band_eV": {"HSE06": 0.26, "PBE0": 0.63}, "below_conduction_band_in_HSE06_eV": 4.95}, {"transition": "(+1/0)", "above_valence_band_eV": {"HSE06": 0.48, "PBE0": 0.86}, "below_conduction_band_in_HSE06_eV": 4.73}, {"transition": "(0/-1)", "above_valence_band_eV": {"HSE06": 0.78, "PBE0": 1.17, "r2SCAN": 0.15, "r2SCAN_in_the_large_cell": 0.14}, "below_conduction_band_in_HSE06_eV": 4.42}]}, "Sc_Zr": {"stable_charges_in_HSE06": [1, 0, -1], "charge_transition_levels": [{"transition": "(+1/0)", "above_valence_band_eV": {"HSE06": 0.34, "PBE0": 0.73}, "below_conduction_band_in_HSE06_eV": 4.87}, {"transition": "(0/-1)", "above_valence_band_eV": {"HSE06": 0.58, "PBE0": 0.97, "r2SCAN": 0.08, "r2SCAN_in_the_large_cell": 0.07}, "below_conduction_band_in_HSE06_eV": 4.62}]}}, "states": [{"method": "HSE06", "charge": 0, "stable_for_fermi_levels_eV": [0.0, 1.53], "net_spin_μB": 0, "structure": "One O lies between the sites, with 1 O at 1.45 Å, 1 Ga at 1.95 Å and 2 Zr at 2.19 to 2.80 Å. One Ga lies 0.48 Å from a 7-fold site of Zr, with 5 O at 1.85 to 2.04 Å. One Sc lies on a 7-fold site of Zr, with 6 O at 2.05 to 2.27 Å. A 3-fold site of O is empty, 1.19 Å from the O, 2.44 Å from the Ga and 2.28 Å from the Sc.", "energy_eV": {"HSE06": 2462.37}, "of_which_Kumagai_Oba_correction_eV": 0, "nearest_atoms": ["O 1.03 0.09 0.48", "Ga 1.06 1.65 -0.69", "Sc -2.00 -1.47 -0.06", "O 2.24 0.06 1.27", "O -0.66 2.35 -0.72", "O 2.19 2.82 -1.69", "O 0.36 0.59 -2.21", "O 1.82 2.67 0.91", "O -0.61 -2.80 -0.78", "O -3.42 -2.53 0.97", "O -2.49 0.10 -1.43", "O -1.04 -1.98 1.78", "O -3.00 -2.46 -1.68", "Zr 0.63 -1.03 2.32", "O -2.92 0.19 1.20", "O 2.83 0.09 -1.51", "O 1.76 -2.51 0.97", "O -0.53 0.54 2.90", "Zr 3.33 -1.38 -0.10"], "next_state_found": {"method": "HSE06", "higher_by_eV": {"HSE06": 0.41}, "net_spin_μB": 0, "structure": "One O lies between the sites, with 1 O at 1.45 Å, 1 Ga at 1.90 Å and 1 Sc at 2.64 Å. One Ga lies 0.49 Å from a 7-fold site of Zr, with 5 O at 1.86 to 2.41 Å. One Sc lies on a 7-fold site of Zr, with 7 O at 2.06 to 2.64 Å. A 3-fold site of O is empty, 1.07 Å from the O, 2.41 Å from the Ga and 2.15 Å from the Sc."}}, {"method": "HSE06", "charge": -1, "stable_for_fermi_levels_eV": null, "net_spin_μB": 1, "structure": "One Ga lies 0.33 Å from a 7-fold site of Zr, with 6 O at 1.92 to 2.11 Å. One Sc lies on a 7-fold site of Zr, with 7 O at 2.06 to 2.30 Å. Those two atoms are 4.16 Å apart. Its largest moments, in μB, are 0.91 on O.", "energy_eV": {"HSE06": 2464.335}, "of_which_Kumagai_Oba_correction_eV": 0.23}, {"method": "HSE06", "charge": -2, "stable_for_fermi_levels_eV": [1.53, 5.21], "net_spin_μB": 0, "structure": "One Ga lies on a 7-fold site of Zr, with 6 O at 1.93 to 2.33 Å. One Sc lies on a 7-fold site of Zr, with 7 O at 2.06 to 2.52 Å. Those two atoms are 4.05 Å apart.", "energy_eV": {"HSE06": 2465.429}, "of_which_Kumagai_Oba_correction_eV": 0.61, "nearest_atoms": ["Ga 0.17 -1.49 -1.36", "Sc -0.17 1.49 1.36", "O -1.41 -0.41 -1.59", "O -0.81 -2.98 -0.52", "O 1.00 -0.29 0.03", "O -0.49 -2.20 -3.16", "O -1.88 0.39 1.06", "O -1.33 3.02 2.13", "O 1.78 -2.59 -2.15", "O -0.92 2.20 -0.52", "O 0.56 0.01 2.77", "O 1.44 2.59 0.38", "O 1.42 0.08 -2.54", "O 1.04 2.59 3.06", "O 1.59 -2.79 0.59"], "next_state_found": {"method": "HSE06", "higher_by_eV": {"HSE06": 0.03}, "net_spin_μB": 0, "structure": "One Ga lies on a 7-fold site of Zr, with 6 O at 1.92 to 2.32 Å. One Sc lies on a 7-fold site of Zr, with 7 O at 2.07 to 2.43 Å. Those two atoms are 3.75 Å apart."}}, {"method": "HSE06", "charge": -3, "stable_for_fermi_levels_eV": null, "net_spin_μB": 1, "structure": "One Sc lies on a 7-fold site of Zr, with 7 O at 2.01 to 2.42 Å. One Ga lies 0.36 Å from a 7-fold site of Zr, with 3 O at 1.90 to 2.02 Å. Those two atoms are 3.71 Å apart. Its largest moments, in μB, are 0.50 on Ga.", "energy_eV": {"HSE06": 2470.825}, "of_which_Kumagai_Oba_correction_eV": 1.109}, {"method": "HSE06", "charge": -4, "stable_for_fermi_levels_eV": null, "net_spin_μB": 0, "structure": "One Sc lies on a 7-fold site of Zr, with 7 O at 1.97 to 2.50 Å. One Ga lies on a 7-fold site of Zr, with 5 O at 2.06 to 2.62 Å. Those two atoms are 3.73 Å apart.", "energy_eV": {"HSE06": 2476.175}, "of_which_Kumagai_Oba_correction_eV": 1.781}, {"method": "HSE06", "charge": -5, "stable_for_fermi_levels_eV": null, "net_spin_μB": 1, "structure": "One Ga lies between the sites, with 3 O at 1.89 to 2.25 Å and 1 Zr at 2.73 Å. One Sc lies on a 7-fold site of Zr, with 7 O at 2.00 to 2.33 Å. A 7-fold site of Zr is empty, 1.55 Å from the Ga and 3.91 Å from the Sc. Those two atoms are 3.42 Å apart. Its largest moments, in μB, are 0.23 on Zr and 0.16 on Zr.", "energy_eV": {"HSE06": 2482.316}, "of_which_Kumagai_Oba_correction_eV": 2.564}, {"method": "HSE06", "charge": -6, "stable_for_fermi_levels_eV": null, "net_spin_μB": 0, "structure": "One Ga lies between the sites, with 2 O at 1.92 to 1.94 Å and 2 Zr at 2.77 to 2.79 Å. One Sc lies on a 7-fold site of Zr, with 7 O at 1.99 to 2.33 Å. A 7-fold site of Zr is empty, 1.64 Å from the Ga and 3.96 Å from the Sc. Those two atoms are 3.32 Å apart.", "energy_eV": {"HSE06": 2488.042}, "of_which_Kumagai_Oba_correction_eV": 3.465}], "search": {"charges_tried": [-6, -5, -4, -3, -2, -1, 0, 1, 2], "r2SCAN_relaxations_in_the_small_cell": 596, "r2SCAN_relaxations_in_the_main_cell": 64, "HSE06_relaxations": 39}, "host_crystal": {"lattice": "relaxed in r²SCAN", "primitive_cell_Å": ["5.1540 0.0000 -0.0098", "0.0000 5.2256 0.0000", "-0.8618 0.0000 5.2606"], "atoms_Å": ["Zr 0.9036 0.2201 1.5249", "Zr 3.3885 5.0055 3.7259", "Zr 3.8195 2.8328 1.0956", "Zr 0.4727 2.3927 4.1552", "O -0.1904 3.8812 2.7459", "O 4.4826 1.3444 2.5049", "O 4.0516 1.2684 5.1352", "O 0.2405 3.9572 0.1156", "O 1.6574 0.8734 3.4432", "O 2.6348 4.3522 1.8076", "O 2.2039 3.4861 4.4379", "O 2.0883 1.7394 0.8129"], "static_permittivity_in_r2SCAN_xx_yy_zz": [22.5, 21.0, 16.8], "supercells": {"small": {"atoms": 72, "nearest_image_Å": 9.6}, "main": {"atoms": 144, "nearest_image_Å": 12.5, "matrix": [[-1, -2, -1], [1, -2, 1], [-2, 1, 1]], "k_point": [0.23, -0.23, 0.208]}, "large": {"atoms": 288, "nearest_image_Å": 16}}}, "notes_on_the_results": {"notes_with_values_in_HSE06_unless_they_name_another_method": ["Ga_Zr–Sc_Zr(0) has more of the host's atoms off their sites than at -2, so its further carriers may be held by the rearranged host as much as by the defect.", "Ga_Zr–Sc_Zr(+1) has a state in which atoms of the host have joined or left their sites to take the further holes, which isn't counted. It would lie under the less positive charges for a Fermi level below 0.58 eV.", "Ga_Zr–Sc_Zr(+2) has a state in which atoms of the host have joined or left their sites to take the further holes, which isn't counted. It would lie under the less positive charges for a Fermi level below 0.90 eV.", "Ga_Zr(+1) has a state in which atoms of the host have joined or left their sites to take the further holes, which isn't counted. It would lie under the less positive charges for a Fermi level below 1.09 eV. The state that is given lies 0.91 eV above it.", "Ga_Zr(+2) has a state in which atoms of the host have joined or left their sites to take the further holes, which isn't counted. It would lie under the less positive charges for a Fermi level below 0.99 eV. The state that is given lies 1.46 eV above it.", "Sc_Zr(+1) has a state in which atoms of the host have joined or left their sites to take the further holes, which isn't counted. It would lie under the less positive charges for a Fermi level below 1.00 eV. The state that is given lies 1.08 eV above it.", "Sc_Zr(+2) has a state in which atoms of the host have joined or left their sites to take the further holes, which isn't counted. It would lie under the less positive charges for a Fermi level below 0.79 eV.", "In HSE06 the host traps a hole by itself, 0.17 eV from the band's edge, so a further one that a defect holds no more than 0.05 eV deeper isn't counted."]}, "run_times": ["search of many r²SCAN relaxations, four at a time, in the small cell, 11 runs (72 atoms): 722 to 2,213 s each on 16 vCPUs (AMD EPYC).", "r²SCAN relaxation, in the main cell, 66 runs: 39 to 445 s each on 8 vCPUs (AMD EPYC, Intel Xeon).", "HSE06 band edges, in the primitive cell (12 atoms): 15 s on 32 vCPUs (AMD EPYC).", "r²SCAN band edges, in the primitive cell, 2 runs (12 atoms): 4 to 33 s each on 32 vCPUs (AMD EPYC).", "HSE06 relaxation, in the main cell, 40 runs: 6 to 34 s each on one H100.", "r²SCAN relaxation, in the large cell, 5 runs: 4 to 12 s each on one H100.", "PBE0 relaxation, in the main cell, 5 runs: 5 to 13 s each on one H100.", "PBE0 band edges, in the primitive cell (12 atoms): 13 s on 32 vCPUs (AMD EPYC)."]}